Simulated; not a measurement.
{"formula": "Li3Ni4O8", "space_group": "C2/m", "property": "magnetic ground state among collinear orders", "method": {"name": "r²SCAN+U (U = 2.4 eV on Ni)", "program": "dft", "known_error": "On oxides and halides with a U in our tests, it told rightly whether a magnet has a net moment or is an antiferromagnet in 158 of 184, missed measured ordered moments by 0.3 μB on average, and gave an order to 10 of 11 that really have none. Its competing phases and elements may have used any of our builds. Put on one zero, their energies agreed within 0.13 meV per atom in nine of ten, but about one magnetic run in fifty ended in another state."}, "notes": ["The moments are spins alone, and a site's is that within a sphere whose radius is about 0.4 of its atom's shortest bond.", "A label such as Ni2 counts that element's sites, in the structure's order.", "In our tests on oxides, the gap in r²SCAN with a U missed measured ones by 0.5 eV on average, and was about as often too wide as too narrow."], "caution": "Some of these results are doubtful; see the notes after them.", "values": {"magnetic_order": "ferrimagnetic", "kind_of_order_is_decided_in_this_method": true, "net_moment_μB_per_formula_unit": 1.0, "magnetisation_T": 0.088, "site_moments_μB": {"Ni2": -0.97, "Ni3": 0.97, "O2": -0.18, "O3": 0.11}, "list_of_orders": [{"order": "the ground state's order (spins opposed in none of the Ni3–Ni3 pairs at 2.77 Å, all of the Ni2–Ni3 pairs at 2.88 Å, all at 4.99 Å and none of the Ni3–Ni3 pairs at 5.07 Å)", "energy_meV_per_magnetic_atom": -5.1}, {"order": "spins opposed in none of the Ni3–Ni3 pairs at 2.77 Å, all of the Ni2–Ni3 pairs at 2.88 Å, none at 4.99 Å and all of the Ni3–Ni3 pairs at 5.07 Å", "energy_meV_per_magnetic_atom": -3.9}, {"order": "spins opposed in none of the Ni3–Ni3 pairs at 2.77 Å, half of the Ni2–Ni3 pairs at 2.88 Å, half at 4.99 Å and none of the Ni3–Ni3 pairs at 5.07 Å", "energy_meV_per_magnetic_atom": -1.0}, {"order": "spins opposed in all of the Ni3–Ni3 pairs at 2.77 Å, half of the Ni2–Ni3 pairs at 2.88 Å, half at 4.99 Å and all of the Ni3–Ni3 pairs at 5.07 Å", "energy_meV_per_magnetic_atom": -0.5}, {"order": "parallel spins", "energy_meV_per_magnetic_atom": 0}]}, "structure": {"cell": {"a": 10.103, "b": 5.538, "c": 5.751, "beta": 124.47}, "sites": [["Li", "2a", 0, 0, 0], ["Li", "4e", 0.25, 0.25, 0], ["Ni", "2c", 0, 0, 0.5], ["Ni", "2d", 0, 0.5, 0.5], ["Ni", "4f", 0.25, 0.25, 0.5], ["O", "4i", 0.2233, 0, 0.7044], ["O", "4i", 0.2475, 0, 0.2796], ["O", "8j", 0.001, 0.2469, 0.7202]], "relaxed_in": "r²SCAN+U (U = 2.4 eV on Ni)", "starting_structure": "a calculated one from the Materials Project"}, "ground_state": {"method": "r²SCAN+U", "program": "dft", "energy_above_hull_meV_per_atom": 18}, "notes_on_the_results": {"notes": ["By their coarse meshes of k-points, the list's energies can be several meV off.", "Spins are parallel out to 2.77 Å, and opposed in all of the Ni2–Ni3 pairs at 2.88 Å.", "This is the lowest state found from 11 collinear starts. The list's distances and energies, per magnetic atom, are from rougher runs with fewer k-points, on the structure relaxed from parallel spins. With the full k-points, and relaxed only where that promised a gain, this state lies 5.1 meV per magnetic atom below parallel spins. Relaxing this order promised next to no gain, so its structure is the one to which the parallel start relaxed. The list leaves out further states, from −0.1 up. The atoms that count as magnetic here are 3/4 of the Ni.", "The electrons with a U may settle in several states, and this is the lowest that a search found in this cell."]}}